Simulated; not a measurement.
{"formula": "In2AsP", "space_group": "I-42d", "property": "point defect", "of": {"defect": "O on As's site"}, "method": {"name": "r²SCAN+rVV10 supercell at one k-point, searched from several starting structures in PBEsol, corrected for its size, and set against HSE06's band edges", "program": "VASP 6.6.1, with our DFT code for the band edges and the permittivity, and pydefect 0.10.1 for the correction", "known_error": "Twenty donors' levels were 0.15 eV from measured ones on average, but the seven deeper than 0.1 eV were 0.4 off and the worst 1.4; formation energies were 0.5 eV off for Schottky and Frenkel pairs, nearly all in halides, and a like calculation of neutral oxygen vacancies was 0.8 eV off."}, "notes": ["Charges from +1 to −1 were calculated, in a supercell of 48 atoms whose images lie 11.2 Å apart. There, at one mean-value k-point, away from Γ, VASP relaxed eight defect structures with PBEsol, and then, with r²SCAN+rVV10, the best at each charge that the defect held. A relaxation stops, often at its first step in the second functional, once it is predicted to gain under 4 meV more in the first or 8 meV in the second, and that gain is counted. One that runs out of steps may have up to 50 meV left. The size correction (after Kumagai and Oba) uses a static permittivity of 13.9.", "O₂ is taken as no richer than at 1000 K and 1 bar, and all else is at 0 K.", "Only the nearest neighbours are listed, so longer bonds may be left out."], "caution": "The crystal's structure or ground state is in some doubt; see the notes after the results.", "structure": {"cell": {"a": 5.984, "c": 11.958}, "sites": [["In", "8d", 0.2606, 0.25, 0.125], ["As", "4a", 0, 0, 0], ["P", "4b", 0, 0, 0.5]], "relaxed_in": "r²SCAN+rVV10", "starting_structure": "a calculated one from the Alexandria database"}, "values": {"host_band_gap_eV": 0.91, "stable_charges": [1, 0], "transition_levels": [{"charges": "+1/0", "above_valence_band_eV": 0.81, "below_conduction_band_eV": 0.09}], "formation_energy_with_fermi_level_at_valence_band_top_eV": {"+1": 1.15, "0": 1.96, "-1": 3.06}, "formation_energy_with_fermi_level_in_mid_gap_eV": 1.6, "growth_for_these_energies": {"favours_the_defect": "most", "chemical_potentials_from_elements_at_0_K_eV": {"O": -3.3, "As": -0.72}, "in_equilibrium_with": ["elemental In", "solid InP from the Materials Project", "solid In₂O(PO₄) from the Materials Project"]}, "unpaired_electrons": {"+1": 0, "0": 1}}, "ground_state": {"method": "r²SCAN+rVV10", "program": "our DFT code", "energy_above_hull_meV_per_atom": 2, "magnetic_order": "none"}, "notes_on_the_results": {"notes": ["Aligned by the mean electrostatic potential, HSE06's valence-band top lies 0.18 eV below r²SCAN+rVV10's, and its conduction-band bottom 0.14 eV above r²SCAN+rVV10's, whose gap is 0.59 eV with the supercell's settings. Unless it is said below, a deep level stays put while those edges move, so its depth changes by that edge's shift.", "No negative state was found to be stable in the gap (though the crossing (0/−1) lies only 0.19 eV inside the conduction band).", "At a charge of +1, it has 4 In at 2.35 Å, where As had 4 In at 2.63 Å. At a charge of 0, with one unpaired electron and 43% of the atoms' spin on four In and one P, it has 4 In at 2.31 Å, where As had 4 In at 2.63 Å.", "These energies put the crystal 2 meV per atom above its competing phases of other formulas, which is within the functional's error, so it is taken as level with them, which narrows the chemical potentials' range or fixes them.", "The remaining notes are on the crystal's structure and ground state.", "At its size, the gap in r²SCAN+rVV10 is typically 20 to 40% too narrow, by our tests, and can be under half the real one."]}, "run_times": {"this_property": ["Our DFT code, r²SCAN single point, 2 runs (8 atoms): 8 s (75 k-points) and 11 s (200 k-points) on 4 vCPUs (AMD EPYC).", "Our DFT code, r²SCAN single point with band energies, 3 runs (8 atoms): from 8 s (147 k-points, bands at 3 k-points) to 22 s (147 k-points, bands at 70 k-points) on 4 vCPUs (AMD EPYC), summing to 42 s.", "Our DFT code, HSE06 single point (8 atoms, 75 k-points): 27 s on 16 vCPUs (AMD EPYC).", "Our DFT code, r²SCAN DFPT Γ-point phonons, permittivity and Born charges with their ground state (8 atoms, 200 k-points, further k-points of its own for the field's response): 44 s on 16 vCPUs (AMD EPYC).", "pydefect, finite-size charge corrections, 8 runs: 2 s each on 4 vCPUs (AMD EPYC), summing to 16 s.", "Its runs, timed or not, include those on the perfect crystal, and any on an element, but not those behind its hull of competing phases."]}}